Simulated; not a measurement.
{"formula": "BaTe2", "space_group": "I4/mcm", "property": "point defect", "of": {"defect": "Te vacancy"}, "method": {"name": "DD-RSH-CAM supercell at one k-point, with the atoms held where r²SCAN+rVV10 left them after a search in PBEsol, and corrected for its size", "program": "VASP 6.6.1, with our DFT code for the band gap and the permittivities, and pydefect 0.10.1 for the correction", "known_error": "Seven anion vacancies' levels were 0.2 eV from measured ones on average."}, "notes": ["Charges from +2 to −2 were calculated, in a supercell of 48 atoms whose images lie 13.5 Å apart. There, at one mean-value k-point, away from Γ, VASP relaxed seven defect structures with PBEsol, and then, with r²SCAN+rVV10, the best at each charge that the defect held. A relaxation stops, often at its first step in the second functional, once it is predicted to gain under 4 meV more in the first or 8 meV in the second, and that gain is counted. One that runs out of steps may have up to 50 meV left. The size correction (after Kumagai and Oba) uses a static permittivity of 9.6 to 11.8 by axis.", "Only the nearest neighbours are listed, so longer bonds may be left out.", "The remaining notes are on the crystal's structure and ground state.", "Without spin–orbit coupling, a narrow gap in r²SCAN+rVV10 of a compound of Sb, Te, Hg or Tl can be too wide as well as too narrow."], "caution": "Some of these results are doubtful; see the notes after them.", "structure": {"cell": {"a": 7.204, "c": 8.925}, "sites": [["Ba", "4a", 0, 0, 0.25], ["Te", "8h", 0.1368, 0.6368, 0]], "relaxed_in": "r²SCAN+rVV10", "starting_structure": "a calculated one from the Materials Project"}, "values": {"host_band_gap_eV": 1.33, "stable_charges": [0, -1], "transition_levels": [{"charges": "0/-1", "above_valence_band_eV": 1.31, "below_conduction_band_eV": 0.01}]}, "ground_state": {"method": "r²SCAN+rVV10", "program": "our DFT code", "energy_above_hull_meV_per_atom": 0, "magnetic_order": "none"}, "notes_on_the_results": {"notes": ["VASP then ran DD-RSH-CAM on two of the defect's structures and on the perfect cell, with the atoms held. Those are the states that were stable in r²SCAN or might become so, and the hybrid hasn't tested any other charge. The valence-band top is the perfect cell's highest level, moved by r²SCAN's step from its k-point to the true top, and the gap of 1.3 eV is DD-RSH-CAM's by our DFT code. These values leave out spin–orbit coupling, which narrows the ground state's gap by 0.05 eV. DD-RSH-CAM's share of exact exchange falls from 100% at short range to 13% at long range, which is the inverse of the crystal's electronic permittivity, and is half way between at 0.4 Å.", "As the Fermi level rises through the gap, the defect's charge goes from 0 to −1. (0/−1) lies 1.31 eV above the valence-band top and 0.01 eV below the conduction-band bottom. No positive state was found to be stable in the gap.", "Counting from the valence-band top, the study from r²SCAN+rVV10's energies, in HSE06's gap of 1.1 eV, has (0/−1) at 1.08 eV. That puts (0/−1) 0.04 eV below HSE06's conduction-band bottom.", "At a charge of 0, one Te atom nearby moves 1.1 Å, to lie between two empty sites, and then has 2 Te at 3.44 Å and 4 Ba at 3.94 to 3.96 Å. At a charge of −1, with one unpaired electron and 81% of the atoms' spin on four Te, one Te atom nearby moves 1.3 Å, to lie between two empty sites, and then has 2 Te at 3.27 Å.", "The level (0/−1) lies so near the conduction-band bottom that the charge −1 may not be stable.", "The remaining notes are on the crystal's structure and ground state.", "Learned potentials relaxed some other structures of this formula and put them higher, and DFT didn't calculate them, so one may still be lower."]}, "run_times": {"this_property": ["Our DFT code, r²SCAN DFPT permittivity and Born charges with their ground state (6 atoms, 75 k-points, 7×7×7 k-mesh for the density and further k-points of its own for the field's response): 83 s on 4 vCPUs (AMD EPYC).", "Our DFT code, RPA@r²SCAN dielectric matrix at one q-point with its ground state (6 atoms, 4 k-points, 966 empty bands, 150 eV screening cutoff): 23 s on 16 vCPUs (AMD EPYC).", "Our DFT code, DD-RSH-CAM single point (6 atoms, 75 k-points): 48 s on 16 vCPUs (AMD EPYC).", "Our DFT code, DD-RSH-CAM's screened stand-in single point with band energies (6 atoms, 75 k-points, bands at 5 k-points): 80 s on 16 vCPUs (AMD EPYC).", "Our DFT code, r²SCAN single point, 2 runs (6 atoms): 7 s (75 k-points) and 7 s (192 k-points) on 4 vCPUs (AMD EPYC).", "Our DFT code, r²SCAN single point with band energies, 3 runs (6 atoms, 5×5×5 k-mesh): from 7 s (bands at 11 k-points) to 12 s (bands at 59 k-points) on 4 vCPUs (AMD EPYC), summing to 27 s.", "Our DFT code, HSE06 single point with band energies (6 atoms, 75 k-points, bands at 5 k-points): 80 s on 16 vCPUs (AMD EPYC).", "Our DFT code, r²SCAN DFPT Γ-point phonons, permittivity and Born charges with their ground state (6 atoms, 75 k-points, 7×7×7 k-mesh for the density and further k-points of its own for the field's response): 44 s on 16 vCPUs (AMD EPYC).", "pydefect, finite-size charge corrections, 8 runs: 2 s each on 4 vCPUs, summing to 16 s.", "Its runs, timed or not, include those on the perfect crystal, and the semilocal search for the defect's structures."]}}